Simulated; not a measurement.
{"material": "amorphous Sn₆₈In₂₁Zn₁₁ oxide", "family": "amorphous oxide semiconductors", "design": {"base": "Sn", "second": "Zn", "second_percent": 11, "third": "In", "third_percent": 21, "fourth": null, "fourth_percent": 0}, "nominal_atomic_percent": {"In": 7.54, "O": 64.09, "Sn": 24.42, "Zn": 3.95}, "method": "One cell of this glass, which learned potentials quenched from the melt and DFT then relaxed. One cell's values scatter about the glass's. Springs kept the hot anions from pairing. So fast a quench leaves more disorder than a real glass has, and the composition may really crystallise or unmix. VASP then calculated the cells in r²SCAN+rVV10 at one k-point, without spin. A cell counts as relaxed if no force is over 0.15 eV/Å. A learned potential proposes how the ions follow a strain or a field, and directions in which it slides are pinned. That can leave one cell's modulus a fifth too high. The moduli are Voigt's averages, an upper bound. Neighbours are counted within 1.32 times the cation's usual distance to its three nearest anions, and their means are over the cations. The mean bond length averages each kind of bond's median. The formation energy is from the elements' crystals and molecules, whose runs had their own cutoff and k-meshes, with no correction. The electrons' responses are plain r²SCAN's. The spectrum is of independent electrons on a finer mesh, with the empty bands raised by HSE06's shift. Tauc's line is fitted where α is 30,000 to 200,000 per cm, and no gap is given where it ends well below the cells' lowest transitions. The index is at 633 nm, from ε∞ in a finite field, with that spectrum's dispersion.", "check_against_measurements": {"summary": "Against measurements on dense films and bulk glasses of oxides and oxynitrides, this method's mean error, and its root-mean-square error in a change, were: density 1% low and 5% (45 cases); Young's modulus 18% low and 21% (29 cases); index 1% high and 3% (34 cases); dielectric constant κ 3% low and 37% (76 cases); Tauc gap 13% low and 23% (31 cases, and 1 with no value). Over amorphous materials of all sorts, they were 1% high and 2% for 50 bond lengths, and 1% high and 13% for 53 coordination numbers. No formation energy or thermal conductivity was compared.", "properties": {"density": {"bar": "met", "least_change_taken_as_resolved": "12%"}, "Young's modulus": {"bar": "missed, with an error in a change of 21% (23% among films), against a bar of 11% and 64% for predicting no change", "least_change_taken_as_resolved": "26%"}, "refractive index": {"bar": "missed, with an error in a change of 4.1% among films, against a bar of 3.5% and 19% for predicting no change", "least_change_taken_as_resolved": "7%"}, "dielectric constant κ": {"bar": "missed, with an error in a change of 37% (45% among films), against a bar of 15% and 90% for predicting no change", "least_change_taken_as_resolved": "57%"}, "mean bond length": {"bar": "missed, with an error in a change of 2.7% among films, against a bar of 2% and 22% for predicting no change", "least_change_taken_as_resolved": "4%"}, "mean coordination number": {"bar": "missed, with an error in a change of 13% (15% among films), against a bar of 10% and 69% for predicting no change", "least_change_taken_as_resolved": "17%"}}}, "atoms_in_the_cell": {"In": 6, "O": 63, "Sn": 25, "Zn": 4}, "density_g_per_cm3": 6.745, "youngs_modulus_gpa": 114.627, "mean_coordination": 5.657, "mean_bond_length_angstrom": 2.08, "formation_energy_ev_per_atom": -1.747, "bulk_modulus_gpa": 113.888, "shear_modulus_gpa": 43.02, "failures": [], "structure_from_the_learned_potential": {"cubic_cell_side_angstrom": 10.658, "positions_angstrom": {"In": [[0.511, 9.682, 2.833], [7.153, 5.995, 2.458], [1.937, 1.784, 0.968], [9.042, 0.847, 0.502], [5.594, 0.585, 9.936], [4.289, 6.847, 0.491]], "O": [[9.056, 2.764, 1.899], [6.539, 5.403, 6.1], [7.468, 4.3, 3.682], [8.514, 4.458, 8.41], [6.217, 1.342, 7.374], [5.961, 2.05, 4.52], [9.229, 9.536, 10.24], [0.207, 5.171, 9.997], [7.73, 10.477, 4.943], [3.529, 8.052, 1.912], [10.133, 4.673, 4.277], [0.646, 8.123, 1.032], [1.043, 1.275, 2.948], [7.278, 1.971, 10.035], [7.911, 0.463, 2.267], [7.337, 7.412, 4.19], [9.877, 2.419, 9.925], [9.306, 8.893, 2.622], [9.392, 5.995, 1.776], [5.572, 9.842, 3.757], [5.638, 10.131, 0.988], [1.506, 1.233, 6.753], [6.047, 2.599, 1.998], [9.516, 9.249, 6.837], [4.213, 4.195, 4.703], [5.826, 7.225, 9.854], [7.277, 7.87, 1.5], [4.244, 10.158, 8.694], [4.569, 7.133, 4.21], [0.534, 7.234, 7.934], [6.898, 9.809, 8.922], [0.405, 10.415, 4.892], [2.325, 5.099, 7.955], [2.311, 8.771, 6.581], [9.484, 6.142, 6.438], [3.917, 3.258, 7.106], [4.599, 2.432, 10.156], [3.782, 0.512, 5.887], [8.815, 7.055, 9.601], [4.539, 7.009, 7.376], [2.234, 6.219, 5.689], [9.303, 1.985, 4.471], [2.86, 7.992, 9.568], [9.344, 1.271, 7.595], [7.686, 4.799, 0.252], [1.946, 5.855, 2.843], [3.7, 1.132, 3.249], [3.309, 5.198, 10.398], [2.028, 2.531, 9.562], [0.383, 3.66, 7.17], [1.225, 10.542, 8.889], [7.189, 7.432, 7.632], [5.687, 9.118, 6.389], [2.946, 10.588, 0.711], [5.777, 4.408, 9.019], [1.767, 2.942, 4.664], [0.392, 0.19, 0.846], [0.638, 7.795, 4.172], [3.246, 3.256, 1.692], [7.696, 3.151, 6.222], [5.405, 5.263, 1.527], [0.683, 3.661, 1.566], [2.54, 9.58, 3.617]], "Sn": [[5.807, 0.301, 5.609], [5.442, 8.543, 8.356], [4.148, 9.974, 2.274], [2.703, 10.457, 7.484], [4.445, 2.978, 3.195], [8.406, 4.834, 5.421], [9.263, 7.85, 0.833], [7.613, 2.214, 3.281], [7.172, 5.888, 9.027], [0.086, 2.993, 3.411], [5.982, 3.67, 0.311], [1.605, 9.371, 10.474], [5.875, 7.22, 5.638], [2.185, 0.849, 4.639], [9.645, 4.186, 0.502], [7.378, 9.267, 3.068], [10.446, 5.363, 8.085], [2.508, 4.257, 5.984], [3.561, 3.796, 9.01], [9.437, 0.367, 5.786], [2.671, 7.376, 3.908], [7.748, 2.492, 8.096], [0.505, 1.998, 8.369], [2.537, 7.102, 7.684], [8.563, 8.787, 8.487]], "Zn": [[5.63, 3.594, 6.062], [2.218, 4.881, 1.269], [0.053, 7.845, 6.034], [0.061, 6.21, 3.205]]}}, "structure_relaxed_by_dft": {"cubic_cell_side_angstrom": 10.664, "positions_angstrom": {"In": [[0.503, 9.691, 2.847], [7.154, 6.002, 2.461], [1.946, 1.787, 0.969], [9.057, 0.844, 0.508], [5.607, 0.578, 9.953], [4.289, 6.855, 0.497]], "O": [[9.064, 2.768, 1.907], [6.538, 5.415, 6.095], [7.473, 4.306, 3.68], [8.517, 4.459, 8.402], [6.237, 1.323, 7.377], [5.969, 2.049, 4.52], [9.246, 9.544, 10.24], [0.208, 5.169, 10.003], [7.734, 10.478, 4.943], [3.526, 8.061, 1.92], [10.135, 4.671, 4.287], [0.643, 8.119, 1.024], [1.048, 1.276, 2.955], [7.284, 1.978, 10.04], [7.911, 0.467, 2.266], [7.331, 7.432, 4.183], [9.89, 2.419, 9.942], [9.305, 8.908, 2.613], [9.395, 5.995, 1.776], [5.571, 9.849, 3.76], [5.643, 10.128, 1.003], [1.512, 1.247, 6.762], [6.058, 2.603, 1.995], [9.524, 9.261, 6.849], [4.206, 4.192, 4.707], [5.822, 7.212, 9.853], [7.281, 7.872, 1.486], [4.253, 10.175, 8.699], [4.568, 7.128, 4.216], [0.537, 7.243, 7.951], [6.903, 9.799, 8.949], [0.404, 10.425, 4.908], [2.344, 5.104, 7.956], [2.319, 8.778, 6.586], [9.491, 6.153, 6.44], [3.918, 3.245, 7.108], [4.606, 2.428, 10.156], [3.786, 0.505, 5.888], [8.823, 7.052, 9.607], [4.537, 7.018, 7.373], [2.235, 6.228, 5.689], [9.308, 1.981, 4.475], [2.873, 8.005, 9.572], [9.347, 1.282, 7.603], [7.694, 4.794, 0.239], [1.945, 5.858, 2.854], [3.702, 1.138, 3.256], [3.309, 5.208, 10.402], [2.043, 2.524, 9.559], [0.386, 3.667, 7.185], [1.225, 10.543, 8.895], [7.199, 7.436, 7.637], [5.691, 9.127, 6.399], [2.953, 10.592, 0.712], [5.781, 4.404, 9.012], [1.765, 2.942, 4.672], [0.398, 0.19, 0.855], [0.628, 7.807, 4.172], [3.259, 3.261, 1.685], [7.7, 3.157, 6.221], [5.413, 5.263, 1.521], [0.688, 3.662, 1.572], [2.539, 9.59, 3.629]], "Sn": [[5.812, 0.302, 5.61], [5.439, 8.546, 8.366], [4.146, 9.984, 2.282], [2.705, 10.467, 7.491], [4.455, 2.979, 3.193], [8.406, 4.843, 5.424], [9.27, 7.85, 0.831], [7.62, 2.219, 3.284], [7.176, 5.886, 9.026], [0.087, 2.993, 3.417], [5.988, 3.669, 0.307], [1.605, 9.376, 10.483], [5.879, 7.236, 5.64], [2.187, 0.852, 4.647], [9.656, 4.187, 0.509], [7.37, 9.278, 3.049], [10.448, 5.373, 8.092], [2.514, 4.261, 5.987], [3.569, 3.801, 9.015], [9.436, 0.369, 5.795], [2.667, 7.388, 3.913], [7.742, 2.498, 8.098], [0.504, 2.002, 8.38], [2.538, 7.107, 7.69], [8.57, 8.785, 8.496]], "Zn": [[5.628, 3.6, 6.063], [2.22, 4.891, 1.273], [0.049, 7.853, 6.037], [0.053, 6.211, 3.218]]}}, "run_times": ["melt and quench on the learned potential PET-MAD-S 1.6 (with VASP's single points, to correct its pressure), 6 runs (98 to 103 atoms): 3,775 to 6,752 s each on 16 vCPUs (AMD EPYC).", "r²SCAN+rVV10 relaxation in VASP, 6 runs (98 to 103 atoms): 731 to 1,714 s each on 16 vCPUs (AMD EPYC).", "r²SCAN response to a field in VASP, 4 runs (103 atoms): 1,573 to 3,912 s each on 16 vCPUs (AMD EPYC, Intel Xeon).", "r²SCAN+rVV10 force constants in VASP, 4 runs (103 atoms): 1,468 to 1,996 s each on 16 vCPUs (AMD EPYC, Intel Xeon).", "r²SCAN+rVV10 elastic constants in VASP, 6 runs (98 to 103 atoms): 2,245 to 8,987 s each on 16 vCPUs (AMD EPYC, Intel Xeon).", "HSE06 levels in VASP, 4 runs (103 atoms): 252 to 466 s each on 16 vCPUs (AMD EPYC, Intel Xeon).", "r²SCAN optical spectrum in VASP, 4 runs (103 atoms): 1,502 to 2,327 s each on 16 vCPUs (AMD EPYC, Intel Xeon)."]}